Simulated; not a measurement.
{"formula": "ScF3", "space_group": "Pm-3m", "property": "Seebeck coefficient against doping and temperature", "of": {"carriers": "holes"}, "method": {"name": "Boltzmann equation at a constant relaxation time, on r²SCAN's bands with spin–orbit coupling", "program": "The DFT code and BoltzTraP2 26.3.1"}, "notes": ["BoltzTraP2 interpolated the bands from 84 k-points that symmetry leaves distinct, and misses further points near the edges by about 2 meV.", "Each mass is that of one parabolic band with as many holes and the same conductivity or Seebeck coefficient.", "While one sign of carrier conducts, the coefficient depends on how the relaxation time changes with energy, and not on its length. The second set of values has scattering in proportion to the density of states, which in doped crystals missed measurements by more, nearly always falling short, and sometimes had the wrong sign.", "Doping only moves the Fermi level in the static crystal's bands, which is crude at 10²¹ per cm³. Phonon drag and polarons are left out, and whether the crystal can be so doped or so heated isn't calculated.", "The remaining notes are on the crystal's structure and ground state.", "The gap of a halide in r²SCAN is typically 25 to 35% too narrow, by our tests."], "caution": "Some of these results are doubtful; see the notes after them.", "structure": {"cell": {"a": 4.03}, "sites": [["Sc", "1a", 0, 0, 0], ["F", "3d", 0.5, 0, 0]], "relaxed_in": "r²SCAN", "starting_structure": "a measured one from the Crystallography Open Database"}, "values": {"net_doping_per_cm3": [1e+18, 1e+19, 1e+20, 1e+21], "seebeck_coefficient_microvolt_per_K": {"300 K": [823, 624, 427, 232], "600 K": [882, 684, 485, 287], "900 K": [914, 716, 517, 319]}, "seebeck_coefficient_with_scattering_by_density_of_states_microvolt_per_K": {"300 K": [744, 546, 352, 192], "600 K": [857, 659, 461, 268], "900 K": [895, 697, 498, 301]}, "conductivity_over_relaxation_time_1e18_per_ohm_m_s": {"300 K": [0.0068, 0.068, 0.68, 6.7], "600 K": [0.0066, 0.066, 0.66, 6.6], "900 K": [0.0063, 0.063, 0.63, 6.2]}, "fermi_level_below_the_valence_band_top_eV": {"300 K": [-0.17, -0.12, -0.06, 0.01], "600 K": [-0.41, -0.29, -0.17, -0.04], "900 K": [-0.65, -0.48, -0.3, -0.11]}, "conductivity_mass_in_electron_masses": {"300 K": [4.1, 4.1, 4.1, 4.2], "600 K": [4.3, 4.3, 4.3, 4.3], "900 K": [4.5, 4.5, 4.5, 4.5]}, "seebeck_mass_in_electron_masses": {"300 K": [13, 13, 13, 13], "600 K": [10, 10, 10, 9.9], "900 K": [8.6, 8.7, 8.6, 8.5]}, "highest_power_factor_over_relaxation_time_1e10_W_per_m_K2_s": {"300 K": 36, "600 K": 54, "900 K": 63}, "doping_at_that_power_factor_per_cm3": {"300 K": 1e+21, "600 K": 1e+21, "900 K": 1e+21}, "seebeck_coefficient_at_that_power_factor_microvolt_per_K": {"300 K": 232, "600 K": 287, "900 K": 319}, "gap_of_these_bands_eV": 6.96}, "ground_state": {"method": "r²SCAN", "program": "dft", "energy_above_hull_meV_per_atom": 0, "magnetic_order": "none"}, "notes_on_the_results": {"notes": ["The bands have a gap of 6.96 eV, against a gap of 6.98 eV without spin–orbit coupling.", "Within 0.3 eV of their top, the valence bands have maxima at R (one valley), at M (one valley, 0.02 eV lower) and at R (one valley, 0.06 eV lower). Valleys with a barrier of under 15 meV between them count as one.", "The highest power factor is sought among the dopings of 10¹⁷ to 10²¹ per cm³ that give the coefficient the carriers' own sign, and leave the Fermi level within 0.5 eV of the gap. At 300, 600 and 900 K it is still rising at one of those limits."], "on_the_method": {"known_error": "In our only tests with gaps over 1 eV in r²SCAN, on three oxides and TiCoSb, whose gaps reach 2.2 eV, it fell short of all 14 measured coefficients, typically by a third."}}, "run_times": {"this_property": ["r²SCAN+SOC single point with band energies, 2 runs (4 atoms, 128 k-points): 7 s (bands at 35 k-points) and 13 s (bands at 89 k-points) on 4 vCPUs (AMD EPYC).", "BoltzTraP2, band interpolation and Boltzmann transport (4 atoms, 9 bands, 84 irreducible k-points): 8 s on 4 vCPUs (AMD EPYC).", "BoltzTraP2, band interpolation and search for valleys (4 atoms, 9 bands, 84 irreducible k-points): 4 s on 4 vCPUs (AMD EPYC).", "Together these used 2.1 vCPU-minutes."]}}